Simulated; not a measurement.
{"formula": "Ni2P2Se3S3", "space_group": "P1", "property": "surface energy and band edges", "of": {"face": "(0 0 1)", "terminations": ["2 Se, with S at 0.14 Å beneath it as cut", "Se, with 2 S at 0.13 Å beneath it as cut"]}, "method": {"name": "r²SCAN+rVV10 on a slab", "program": "dft"}, "notes": ["The cut breaks no bond between nearest neighbours.", "The slab's two sides differ, so its energy and stress are their means, and any pair of numbers is in the order of the terminations.", "The slab is bare and stoichiometric. A learned potential (PET-OMat) chose its cut.", "The remaining notes are on the crystal's structure and ground state.", "Without a U, the gap in r²SCAN+rVV10 of a compound with moments on an open d shell can be several times too narrow.", "r²SCAN+rVV10 can choose the wrong magnetic order, or give one to a crystal that really has none."], "caution": "Some of these results are doubtful; see the notes after them.", "structure": {"cell": {"a": 5.939, "b": 5.971, "c": 6.772, "alpha": 81.47, "beta": 73.55, "gamma": 60.52}, "sites": [["Ni", "1a", 0, 0, 0], ["Ni", "1a", 0.3332, 0.3441, 0.0014], ["P", "1a", 0.6251, 0.6572, 0.1618], ["P", "1a", 0.7108, 0.6722, 0.827], ["Se", "1a", 0.0968, 0.3228, 0.7473], ["Se", "1a", 0.2447, 0.0108, 0.2477], ["Se", "1a", 0.7422, 0.0269, 0.7486], ["S", "1a", 0.3914, 0.6734, 0.7688], ["S", "1a", 0.5988, 0.3244, 0.2279], ["S", "1a", 0.9367, 0.664, 0.2277]], "relaxed_in": "r²SCAN+rVV10", "starting_structure": "a calculated one from the Alexandria database", "slab": {"atoms": 60, "thickness_A": 19.5, "surface_cell": {"a": 5.94, "b": 10.4, "gamma": 90.3}}}, "values": {"mean_surface_energy_J_per_m2": null, "ionisation_energy_eV": null, "electron_affinity_eV": null}, "ground_state": {"method": "r²SCAN+rVV10", "program": "dft", "energy_above_hull_meV_per_atom": 5, "magnetic_order": "antiferromagnetic"}, "notes_on_the_results": {"notes": ["As cut, the slab has an electric field inside, from a polar cut or from charge that passes between its sides, and it wasn't relaxed. Another termination of this face needn't have one. Such a field tilts a slab's levels, and makes its energy depend on its thickness. So its figures are unreliable, and none is given as a value."], "on_the_method": {"known_error": "None applies, since it gives no value."}}, "run_times": {"this_property": ["The learned potential PET-OMat, first guess at the structure, which DFT may not use (20 atoms): 9 s on 4 vCPUs (AMD EPYC).", "The learned potential PET-OMat, screening and relaxations of candidate slabs, 5 runs: from 14 s (at most 96 atoms) to 4.0 min (at most 96 atoms, 13 faces) on 16 vCPUs (AMD EPYC), summing to 11 min.", "r²SCAN+rVV10 single point, 22 runs (spin-polarised): from 20 s (20 atoms, 32 k-points) to 29 min (100 atoms, 24 k-points, cell with vacuum) on 16 vCPUs, summing to 2.0 h.", "r²SCAN+rVV10 single point, 3 runs (140 atoms, 24 k-points, spin-polarised, cell with vacuum): 8.1 to 21 min each on 32 vCPUs, summing to 40 min.", "r²SCAN+rVV10 relaxation in a fixed cell, 8 runs (spin-polarised, cell with vacuum): from 3.8 min (80 atoms, 4 k-points, 7 steps) to 24 min (100 atoms, 12 k-points, 8 steps) on 16 vCPUs (Intel Xeon), summing to 74 min.", "r²SCAN+rVV10 relaxation in a fixed cell (140 atoms, 12 k-points, spin-polarised, cell with vacuum, 7 steps): 12 min on 32 vCPUs (Intel Xeon).", "r²SCAN+rVV10 single point with band energies, 4 runs (spin-polarised): from 20 s (20 atoms, 18 k-points, bands at 1 k-point) to 22 min (120 atoms, 9 k-points, bands at 14 k-points, cell with vacuum) on 16 vCPUs (Intel Xeon), summing to 54 min.", "HSE06 single point with band energies (20 atoms, 18 k-points, bands at 6 k-points, spin-polarised): 76 s on 16 vCPUs (AMD EPYC).", "HSE06 single point, 2 runs (100 atoms, 4 k-points, spin-polarised, cell with vacuum): 21 to 29 min each on 16 vCPUs (Intel Xeon).", "HSE06 single point, 2 runs (80 atoms, 4 k-points, spin-polarised, cell with vacuum): 6.6 to 15 min each on 32 vCPUs.", "Together these used 121 vCPU-hours.", "These runs were for 5 cuts of its faces together."]}}